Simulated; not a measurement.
{"formula": "Ir", "space_group": "Fm-3m", "property": "sound speeds, the Debye temperature, and rough estimates of the thermal conductivity", "method": {"name": "Christoffel's equation for sound, starting from the crystal as relaxed in optB88-vdW", "program": "VASP 6.6.1", "run_in": "optB88-vdW", "by_quantity": ["Debye temperature, longitudinal speed of sound, transverse speed of sound: optB88-vdW, from the elastic constants"], "in_general": "The elastic constants, from strained cells in the ground state's own method, give the speeds and the Debye temperature. Cahill's model gives the conductivity of a glass, and Slack's formula a rough one for the crystal, with no scattering calculated and the anharmonicity guessed from Poisson's ratio. In our test on 51 measured crystals, with r²SCAN's elastic constants, Slack's was typically off by a factor of 2.6, either way. The ground state's own program gives the stresses. Our own scripts fit the elastic constants to them, and apply the published formulas."}, "values": {"longitudinal_sound_speed_of_a_polycrystal_in_km/s": 5.34, "shear_sound_speed_of_a_polycrystal_in_km/s": 3.11, "Debye_mean_of_the_sound_speeds_in_km/s": 3.44, "highest_sound_speed_in_any_direction_in_km/s": 5.53, "lowest_sound_speed_in_any_direction_in_km/s": 2.78, "acoustic_impedance_of_a_polycrystal_in_MRayl": 116.8, "Debye_temperature_from_the_elastic_constants_in_K": 419, "least_lattice_thermal_conductivity_at_300_K_by_Cahill's_model_in_W/(m_K)": 0.96, "lattice_thermal_conductivity_at_300_K_by_Slack's_formula_in_W/(m_K)": null}, "structure": {"cell": {"a": 3.88}, "sites": [["Ir", "4a", 0, 0, 0]], "relaxed_in": "optB88-vdW", "starting_structure": "a measured one from the Crystallography Open Database"}, "notes_on_the_results": {"notes": ["Sound, from the elastic constants by VASP's optB88-vdW: in a polycrystal 5.34 km/s lengthwise and 3.11 in shear, from a bulk modulus of 343 GPa, a shear modulus of 211 GPa and a density of 21.86 g/cm³. Its acoustic impedance is 116.8 MRayl.", "The three waves' speeds in km/s are 5.10, 3.34 and 3.34 along a. Over all directions they range from 2.78 to 5.53.", "Debye temperature: 419 K, from a mean speed of 3.44 km/s, which is over the single crystal's directions and weights the slowest waves most.", "Cahill's model gives 0.96 W/(m K) at 300 K for the conductivity that its lattice would have as a glass, which is roughly the least that it could have.", "In optB88-vdW it is a metal, whose electrons carry and scatter heat, so Slack's estimate is left out."]}, "run_times": {"this_calculation": ["The learned potential PET-OMat, finite-difference Hessian to precondition DFT's relaxation, 2 runs (1 atom): 1 s each on 4 vCPUs (AMD EPYC).", "VASP, optB88-vdW relaxation in a fixed cell for the elastic constants, 2 runs (1 atom, 30×30×30 k-mesh, 1 step): 93 to 96 s each on 16 vCPUs (AMD EPYC).", "Together these used 51 vCPU-minutes."]}}